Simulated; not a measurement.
{"formula": "Sc3HfIr4", "space_group": "I4/mmm", "property": "Bader charges", "method": {"name": "r²SCAN, with Bader's analysis of the density", "program": "our DFT code", "known_error": "In our tests on over 100 crystals, our DFT code's and VASP's mean charges of an element differed by 0.01 e in the median, and by about 0.3 e at most, in perchlorates, where our DFT code's match a calculation with all the electrons."}, "notes": ["A Bader charge is not an oxidation state: in a salt it's usually smaller, and in an alloy it also counts how the atoms share the space.", "Our own script averages the atoms' charges, and gives any maximum of the density on a bond between two like atoms of a non-metal or metalloid to those atoms.", "Electrons between the atoms, as in an electride, count as an atom's unless the density has a maximum there.", "The values leave out spin–orbit coupling."], "values": {"mean_charges_e": {"Sc": 1.64, "Hf": 1.8, "Ir": -1.68}, "mean_basin_volumes_Å3": {"Sc": 9.5, "Hf": 12.2, "Ir": 23.5}}, "structure": {"cell": {"a": 4.624, "c": 12.605}, "sites": [["Sc", "2a", 0, 0, 0], ["Sc", "4e", 0, 0, 0.2483], ["Hf", "2b", 0, 0, 0.5], ["Ir", "8g", 0, 0.5, 0.1241]], "relaxed_in": "r²SCAN", "starting_structure": "a calculated one from the Alexandria database"}, "ground_state": {"method": "r²SCAN", "program": "our DFT code", "energy_above_hull_meV_per_atom": 12, "magnetic_order": "none"}, "run_times": {"this_property": ["Our DFT code, r²SCAN single point with Bader charges (8 atoms, 800 k-points): 23 s on 4 vCPUs (AMD EPYC)."]}}